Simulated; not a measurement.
{"formula": "Pr2O2Te", "space_group": "I4/mmm", "property": "band gap under pressure", "method": {"name": "r²SCAN, from cells of slightly less and more volume with the shape and atoms relaxed, at 0 K", "program": "our DFT code", "known_error": "In our tests of r²SCAN on nine mostly stiff crystals without moments, the gap's dE/d ln V was on average 1.0 eV from the measured one and its dE/dP 7 meV per GPa, though a soft crystal's error per GPa can be many times that; none of those tests used our PAW files with 4f in the core."}, "notes": ["With 4f held in the core, the band edges are those of the other electrons, and the real crystal may have a 4f level between them.", "The slopes leave out spin–orbit coupling, which can change them.", "The remaining notes are on the crystal's structure and ground state.", "Pr is calculated as trivalent, with its 4f electrons held in the core, so their moment and levels are left out. Its PAW file is pslibrary's, regenerated with an added f projector that was set by agreement with VASP.", "Pr's filled 4f level can really lie above the anions' bands, and narrow the gap greatly.", "The gap in r²SCAN is usually too narrow, unless a real 4f level lies inside it.", "With spin–orbit coupling a gap in r²SCAN is usually too narrow, so it needn't be nearer the real one than the gap without.", "The ground state's values with spin–orbit coupling are our DFT code's without it, plus the changes that VASP finds in r²SCAN, since our DFT code can't add it with our PAW files that hold 4f electrons in the core."], "caution": "Some of these results are doubtful; see the notes after them.", "structure": {"cell": {"a": 4.097, "c": 13.063}, "sites": [["Pr", "4e", 0, 0, 0.3406], ["O", "4d", 0, 0.5, 0.25], ["Te", "2a", 0, 0, 0]], "relaxed_in": "r²SCAN", "starting_structure": "a measured one from the Crystallography Open Database"}, "values": {"gap_slope_with_pressure_meV_per_GPa": 28.4, "gap_slope_with_log_volume_eV": -2.13, "least_direct_gap_slope_with_log_volume_eV": null, "hydrostatic_bulk_modulus_GPa": 75.0}, "ground_state": {"method": "r²SCAN", "program": "our DFT code", "energy_above_hull_meV_per_atom": 0, "band_gap_eV": 2.05, "band_gap_with_spin_orbit_eV": 1.93, "magnetic_order_without_4f_moments": "none"}, "notes_on_the_results": {"notes": ["With 2% less and more volume (steps of 0.02 in ln V), and the shape and atoms relaxed, the pressure changes by +1.56 and −1.44 GPa, which is a bulk modulus of 75.0 GPa. Each 1% of volume changes a by 0.27% and c by 0.45%.", "The r²SCAN gap changes by +43 meV when squeezed and by −42 meV when stretched, so dE/d ln V is −2.13 eV and dE/dP is 28.4 meV per GPa.", "The least direct gap changes by −5 meV when squeezed and by −12 meV when stretched. Those make no single slope. The squeezed side alone gives a dE/d ln V of 0.25 eV and the stretched side −0.61, and neither counts as a result.", "The remaining notes are on the crystal's structure and ground state.", "The ground state's band edges weren't searched for again with spin–orbit coupling, so its gap with that may be too wide."]}, "run_times": {"this_property": ["Our DFT code, r²SCAN relaxation in a fixed cell, 5 runs (5 atoms, 400 k-points): from 9 s (2 steps) to 14 s (3 steps) on 4 vCPUs (AMD EPYC), summing to 55 s.", "Our DFT code, r²SCAN single point with band energies, 3 runs (5 atoms, 100 k-points): from 5 s to 6 s (both of those: bands at 43 k-points) on 4 vCPUs (AMD EPYC), summing to 17 s.", "Together these used 4.8 vCPU-minutes."]}}